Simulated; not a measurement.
{"formula": "CsCrP2TeS6", "space_group": "C2", "property": "magnetic ground state among collinear orders", "method": {"name": "r²SCAN+rVV10", "program": "dft", "known_error": "On insulators without a U in our tests, it told rightly whether a magnet has a net moment or is an antiferromagnet in 124 of 135, missed measured ordered moments by 0.4 μB on average, and gave an order to 9 of 22 that really have none. Its competing phases and elements may have used any of our builds. Put on one zero, their energies agreed within 0.13 meV per atom in nine of ten, but about one magnetic run in fifty ended in another state."}, "notes": ["The moments are spins alone, and a site's is that within a sphere whose radius is about 0.4 of its atom's shortest bond.", "The values with spin–orbit coupling rest on a further run, with no atom moved and the spins started along c. All the others leave it out.", "Without a U, the gap in r²SCAN+rVV10 of a compound with moments on an open d shell can be several times too narrow."], "caution": "Some of these results are doubtful; see the notes after them.", "structure": {"cell": {"a": 8.987, "b": 9.482, "c": 7.18, "beta": 96.65}, "sites": [["Cs", "2a", 0, 0, 0], ["Cr", "2b", 0, 0.6317, 0.5], ["P", "4c", 0.2103, 0.2809, 0.5776], ["Te", "2b", 0, 0.1108, 0.5], ["S", "4c", 0.1488, 0.6625, 0.2411], ["S", "4c", 0.1454, 0.4586, 0.7011], ["S", "4c", 0.1743, 0.8039, 0.6485]], "relaxed_in": "r²SCAN+rVV10", "starting_structure": "a calculated one from the Open Quantum Materials Database"}, "values": {"magnetic_order": "antiferromagnetic", "kind_of_order_is_decided_in_this_method": true, "net_moment_μB_per_formula_unit": 0.0, "site_moments_μB": {"Cr": [2.72, -2.72]}, "with_spin_orbit": {"sizes_of_spin_moments_μB": {"Cr": 2.72}}, "without_it_on_the_same_k_points": {"sizes_of_spin_moments_μB": {"Cr": 2.73}}, "list_of_orders": [{"order": "the ground state's order (spins opposed in all of the Cr–Cr pairs at 6.53 Å and none at 7.18 Å)", "energy_meV_per_magnetic_atom": -7.4}, {"order": "spins opposed in all of the Cr–Cr pairs at 6.53 Å and all at 7.18 Å", "energy_meV_per_magnetic_atom": -7.4}, {"order": "spins opposed in half of the Cr–Cr pairs at 6.53 Å and none at 7.18 Å", "energy_meV_per_magnetic_atom": -4.7}, {"order": "spins opposed in half of the Cr–Cr pairs at 6.53 Å and all at 7.18 Å", "energy_meV_per_magnetic_atom": -4.6}, {"order": "parallel spins", "energy_meV_per_magnetic_atom": 0}]}, "ground_state": {"method": "r²SCAN+rVV10", "program": "dft", "energy_above_hull_meV_per_atom": 47}, "notes_on_the_results": {"notes": ["By their coarse meshes of k-points, the list's energies can be several meV off.", "Spins are opposed in all of the Cr–Cr pairs at 6.53 Å and in none at 7.18 Å. The spins form alternating (010) layers, 4.7 Å apart. With its spins parallel, the net moment is 3.00 μB per formula unit, which counts the spin outside the spheres too.", "This is the lowest state found from seven collinear starts. The list's distances and energies, per Cr, are from rougher runs with fewer k-points, on the structure relaxed from parallel spins. With the full k-points, and relaxed only where that promised a gain, this state lies 7.4 meV per Cr below parallel spins. Relaxing this order promised next to no gain, so its structure is the one to which the parallel start relaxed. The list leaves out further states, from +0.1 up."]}}